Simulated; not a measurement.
{"formula": "Co3(C4O4)2(OH)2", "space_group": "C2/m", "property": "relaxed structure and formation energy", "method": {"name": "r²SCAN", "program": "dft", "known_error": "On oxides and halides in our tests, it missed measured formation enthalpies by 0.07 eV per atom and volumes by 1% on average. Its competing phases and elements may have used any of our builds. Put on one zero, their energies agreed within 0.13 meV per atom in nine of ten, but about one magnetic run in fifty ended in another state."}, "notes": ["The hull is built from a list of measured and predicted phases of these elements, in the same method. Most of those were relaxed by a learned potential and then loosely by DFT, which in a few left the potential's cell as it was.", "In our tests the cohesive energies of 22 transition metals missed by 0.4 eV per atom on average, and a compound carries its elements' errors in proportion.", "A label such as Co1 counts that element's sites, in the structure's order.", "Our list of phases has no other structure of this formula, so none was compared.", "r²SCAN can choose the wrong magnetic order, or give one to a crystal that really has none."], "caution": "Some of these results are doubtful; see the notes after them.", "structure": {"cell": {"a": 9.583, "b": 12.597, "c": 5.425, "beta": 90.31}, "sites": [["Co", "2a", 0, 0, 0], ["Co", "4h", 0, 0.1232, 0.5], ["H", "4i", 0.2022, 0, 0.3413], ["C", "8j", 0.1914, 0.2428, 0.1611], ["C", "8j", 0.195, 0.1884, 0.9217], ["O", "4i", 0.1022, 0, 0.3265], ["O", "8j", 0.1212, 0.2375, 0.3527], ["O", "8j", 0.1284, 0.1127, 0.8239]], "relaxed_in": "r²SCAN", "before_relaxation": {"source": "a measured one from the Crystallography Open Database", "space_group": "C2/m", "cell": {"a": 9.468, "b": 12.723, "c": 5.487, "beta": 90.31}, "sites": [["Co", "2a", 0, 0, 0], ["Co", "4h", 0, 0.124, 0.5], ["H", "4i", 0.171, 0, 0.342], ["C", "8j", 0.1919, 0.2428, 0.1604], ["C", "8j", 0.1946, 0.1886, 0.924], ["O", "4i", 0.1005, 0, 0.3274], ["O", "8j", 0.1225, 0.2378, 0.3522], ["O", "8j", 0.1269, 0.1134, 0.8277]]}}, "values": {"formation_energy_eV_per_atom": -0.742, "energy_above_hull_meV_per_atom": 296, "cohesive_energy_eV_per_atom": 5.45, "band_gap_eV": 1.07, "gap_is_direct": false, "least_direct_gap_eV": 1.17, "density_g_per_cm3": 2.21, "volume_Å3_per_atom": 14.24, "magnetic_order": "ferromagnetic", "kind_of_order_is_decided_in_this_method": false, "net_moment_μB_per_formula_unit": 9.0, "dimensions_of_bonding": 3, "is_polar": false, "nearest_neighbours_Å": {"H–O": 0.96, "C–O": 1.24, "Co–O": 2.02}, "neighbours": {"Co1 and Co2": "6 O at 2.02 to 2.14 Å [CoO₆ octahedron, angles 81 to 97°]", "H": "1 O at 0.96 Å", "C1 and C2": "1 O at 1.24 to 1.26 Å and 2 C at 1.46 to 1.47 Å", "O1": "1 H at 0.96 Å and 3 Co (1 at 2.02 and 2 at 2.06 Å)", "O2": "1 C at 1.24 Å and 1 Co at 2.02 Å (C–O–Co 133°)", "O3": "1 C at 1.26 Å and 2 Co at 2.11 and 2.14 Å"}, "shortest_distances_of_other_pairs_Å": {"Co–Co": 3.1}, "lowest_mixture_of_other_formulas": [{"formula": "CoCO3", "space_group": "R-3c", "share_of_atoms": 0.652, "formation_energy_eV_per_atom": -1.383, "structure_is_from": "the Materials Project"}, {"formula": "C", "share_of_atoms": 0.217}, {"formula": "H2O", "space_group": "Cmc2_1", "share_of_atoms": 0.13, "formation_energy_eV_per_atom": -1.045, "structure_is_from": "the Materials Project"}], "energy_above_that_mixture_meV_per_atom": 296}, "measured": ["Measured at 100 K: a = 9.468 Å, b = 12.723 Å, c = 5.487 Å and β = 90.31° (Chemical Communications, 2005; COD 7100006). The relaxed volume is 0.9% smaller. In the measured cell, the relaxed fractional coordinates put every atom but H within 0.03 Å of its measured place, and every H within 0.30 Å. A measured place of H is often rough, above all where it was found with X-rays, which hardly see H and put it too near the atom that it is bonded to."], "notes_on_the_results": {"notes": ["DFT reaches this structure both by itself and after a learned potential has taken the relaxation's first steps. No distortion of lower symmetry was looked for, except any that an order of spins or orbitals brings, so the crystal may be unstable against one.", "Another state ties with parallel spins, which are shown by convention.", "Through its 6 O, Co1 shares edges with 4 Co. Through its 6 O, Co2 shares edges with 3 Co. That count leaves out C.", "The formation energy is relative to ferromagnetic fcc Co (lower in r²SCAN than its usual form), H₂ molecules, graphite and O₂ molecules.", "The magnetic order is undecided, since the lowest states are too close to rank with confidence.", "The gap depends on the order: in r²SCAN and on the same k-points, another state, with opposed spins and no net moment, has a gap that is 0.11 eV wider.", "The band gap is indirect, from the zone-boundary point k = (0, 1, 0) to the zone-boundary point k = (0, 0, 0.5). Both edges of the gap belong to the minority spin. The least direct gap within one spin lies at Γ. Here k is in the reciprocal axes of the conventional cell.", "Without a U, the gap in r²SCAN of a compound with moments on an open d shell can be several times too narrow."]}, "run_times": {"relaxation_and_ground_state": ["The learned potential PET-OMat, first guess at the structure, which DFT may not use (23 atoms): 12 s on 4 vCPUs (AMD EPYC).", "r²SCAN single point, 7 runs (23 atoms): from 11 s (30 k-points, light settings) to 29 s (30 k-points, spin-polarised, light settings) on 4 vCPUs (AMD EPYC), summing to 2.3 min.", "r²SCAN single point, 19 runs (spin-polarised): from 9 s (23 atoms, 48 k-points, light settings) to 50 s (46 atoms, 64 k-points) on 16 vCPUs (AMD EPYC), summing to 6.5 min.", "r²SCAN relaxation, 4 runs (spin-polarised): from 21 s (23 atoms, 30 k-points, 7 steps) to 60 s (46 atoms, 18 k-points, 8 steps) on 16 vCPUs (AMD EPYC), summing to 2.2 min.", "r²SCAN single point with band energies, 2 runs (23 atoms, 128 k-points, spin-polarised): 24 s (bands at 15 k-points) and 26 s (bands at 79 k-points) on 16 vCPUs (AMD EPYC).", "Together these used 2.7 vCPU-hours."]}}